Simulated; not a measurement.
{"formula": "ZrNiIrZn", "space_group": "I-4m2", "property": "orbital make-up of the electronic states", "method": {"name": "r²SCAN, with Löwdin's projections of the states", "program": "our DFT code", "known_error": "In our tests on 61 crystals, our DFT code and VASP agreed within 0.05 eV on a centre and 1 point on a share nine times in ten, but another choice of orbitals often changes a share by 10 to 60% of itself, and typically moves a centre by 0.1 eV, or by 0.3 for an early metal's d and 0.7 for a metal's p."}, "notes": ["Our DFT code projects the states on free atoms' orbitals, made orthogonal by Löwdin's method, and our own script averages over energy, so counts and shares are approximate.", "A shell's centre is the mean energy of the middle 80% of its filled states, over all its element's atoms, and its marks are the means around their 10% and 90% points. Its count includes its share of the bonds, so a formally empty shell has one too.", "In our tests against measurement (in arXiv:1505.05245 and arXiv:2007.11150), r²SCAN put the d states of Zn and Cd 1.6 to 3.2 eV too high.", "Energies are from the Fermi level, and states are counted down to −12 eV, or −17 for Zr 4d and Zn 3d. A shell may have gaps between its marks, so its centre is a mean and needn't be a level. Weight in a distant band can pull a mark far out, and the centre too.", "Densities of states are of both spins, and are converged to about 5%, except beside narrow peaks and in dips. Those at the Fermi level are averaged over about 0.1 eV, so beside a steep edge they take in its tail.", "The rest of the states lies in shells that aren't named, such as most elements' outer s, or in no orbital, as between the atoms. Most metals' empty p shells aren't projected on, so their neighbours' counts and shares take in part of that weight.", "These states are calculated without spin–orbit coupling, which would split Ir 5d."], "values": {"filled_shells": {"Zr 4d": {"electrons_per_atom": 3.3, "centre_eV": -3.02, "lower_mark_eV": -5.8, "upper_mark_eV": -0.7}, "Ni 3d": {"electrons_per_atom": 8.9, "centre_eV": -2.01, "lower_mark_eV": -3.4, "upper_mark_eV": -1.2}, "Ir 5d": {"electrons_per_atom": 8.2, "centre_eV": -2.99, "lower_mark_eV": -4.9, "upper_mark_eV": -1.4}, "Zn 3d": {"electrons_per_atom": 9.9, "centre_eV": -7.37, "lower_mark_eV": -7.5, "upper_mark_eV": -6.9}}, "states_at_the_fermi_level_per_eV_per_atom": 0.32, "mean_states_per_eV_per_atom_in_ranges_from_the_fermi_level": {"−1.5 to 0 eV": 0.71, "−0.3 to 0 eV": 0.33, "0 to 0.3 eV": 0.39, "0 to 1.5 eV": 0.51}, "shares_at_the_fermi_level_percent": {"Zr 4d": 36, "Ni 3d": 20, "Ir 5d": 14, "Zn 3d": 1, "the rest": 29}, "states_at_the_fermi_level_per_eV_per_atom_of_its_element": {"Zr 4d": 0.46, "Ni 3d": 0.25, "Ir 5d": 0.18, "Zn 3d": 0.009}}, "structure": {"cell": {"a": 4.088, "c": 7.114}, "sites": [["Zr", "2a", 0, 0, 0], ["Ni", "2c", 0, 0.5, 0.25], ["Ir", "2d", 0, 0.5, 0.75], ["Zn", "2b", 0, 0, 0.5]], "relaxed_in": "r²SCAN", "starting_structure": "a calculated one from the Alexandria database"}, "ground_state": {"method": "r²SCAN", "program": "our DFT code", "energy_above_hull_meV_per_atom": 67, "magnetic_order": "none"}, "notes_on_the_results": {"notes": ["Within 1.5 eV of the Fermi level the density of states, per eV and atom and averaged over about 0.1 eV, is highest (2.27) at the lower end of that range. Within 1.5 eV of the Fermi level it is lowest (0.070) at +1.45 eV."]}, "run_times": {"this_property": ["Our DFT code, r²SCAN single point with density of states (4 atoms, 10×10×10 k-mesh, 19×19×19 k-mesh for the density of states): 43 s on 4 vCPUs (AMD EPYC)."]}}